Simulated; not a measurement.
{"formula": "RbNa2(O2)2", "space_group": "P1", "property": "relaxed structure and formation energy", "method": {"name": "r²SCAN", "program": "dft", "known_error": "On oxides and halides in our tests, it missed measured formation enthalpies by 0.07 eV per atom and volumes by 1% on average. Its competing phases and elements may have used any of our builds. Put on one zero, their energies agreed within 0.13 meV per atom in nine of ten, but about one magnetic run in fifty ended in another state."}, "notes": ["The hull is built from a list of measured and predicted phases of these elements, in the same method. Most of those were relaxed by a learned potential and then loosely by DFT, which in a few left the potential's cell as it was.", "The states at the Fermi level are averaged over about 0.1 eV.", "A label such as Rb1 counts that element's sites, in the structure's order.", "The formation energy is relative to bcc Rb, bcc Na and O₂ molecules.", "Our list of phases has no other structure of this formula, so none was compared.", "r²SCAN can give a metal moments that are too large, or that the real one lacks, and can choose the wrong order."], "caution": "Some of these results are doubtful; see the notes after them.", "values": {"formation_energy_eV_per_atom": -1.028, "energy_above_hull_meV_per_atom": 57, "cohesive_energy_eV_per_atom": 3.07, "band_gap_eV": 0.0, "states_at_fermi_level_per_eV_per_atom": 0.38, "unenhanced_sommerfeld_coefficient_mJ_per_K2_per_mol_of_atoms": 0.9, "density_g_per_cm3": 3.08, "volume_Å3_per_atom": 15.06, "magnetic_order": "ferromagnetic", "kind_of_order_is_decided_in_this_method": false, "net_moment_μB_per_formula_unit": 1.0, "dimensions_of_bonding": 3, "is_polar": true, "nearest_neighbours_Å": {"O–O": 1.39, "Na–O": 2.21, "Rb–O": 2.78}, "neighbours": {"Rb1": "8 O at 2.78 to 3.17 Å", "Rb2": "10 O at 2.80 to 3.47 Å, 4 Na at 3.20 to 3.46 Å and 1 Rb at 3.37 Å [1 more O at 3.68 Å]", "Na1 and Na3": "6 O at 2.21 to 2.50 Å [more O from 3.05 Å]", "Na2": "7 O at 2.27 to 2.56 Å", "Na4": "5 O at 2.34 to 2.55 Å [NaO₅ square pyramid; 2 more O at 2.86 to 2.90 Å]", "O1": "1 O at 1.48 Å, 4 Na at 2.21 to 2.28 Å and 2 Rb at 3.28 and 3.31 Å", "O2": "1 O at 1.39 Å, 2 Na at 2.37 Å and 2 Rb at 2.79 and 2.83 Å", "O3 and O5": "1 O at 1.39 to 1.41 Å, 3 Na at 2.34 to 2.55 Å and 2 Rb at 2.80 to 3.17 Å", "O4": "1 O at 1.48 Å, 3 Na (1 at 2.34, 1 at 2.35 and 1 at 2.46 Å) and 3 Rb (1 at 2.88, 1 at 2.89 and 1 at 2.93 Å)", "O6": "1 O at 1.40 Å, 2 Na at 2.29 and 2.39 Å and 3 Rb (1 at 2.78, 1 at 2.88 and 1 at 2.92 Å)", "O7": "1 O at 1.41 Å, 4 Na at 2.33 to 2.56 Å and 1 Rb at 2.87 Å", "O8": "1 O at 1.40 Å, 3 Na (1 at 2.34, 1 at 2.47 and 1 at 2.50 Å) and 3 Rb (1 at 3.01, 1 at 3.02 and 1 at 3.47 Å)"}, "shortest_distances_of_other_pairs_Å": {"Na–Na": 2.94}, "lowest_mixture_of_other_formulas": [{"formula": "Na2O2", "space_group": "P-62m", "share_of_atoms": 0.571, "formation_energy_eV_per_atom": -1.196, "structure_is_from": "the Materials Project"}, {"formula": "RbO2", "space_group": "Immm", "share_of_atoms": 0.429, "formation_energy_eV_per_atom": -0.936, "structure_is_by_analogy": true}], "energy_above_that_mixture_meV_per_atom": 57}, "structure": {"cell": {"a": 4.309, "b": 6.491, "c": 8.12, "alpha": 85.13, "beta": 75.55, "gamma": 73.48}, "sites": [["Rb", "1a", 0, 0, 0], ["Rb", "1a", 0.1813, 0.8623, 0.3814], ["Na", "1a", 0.3839, 0.43, 0.1294], ["Na", "1a", 0.4098, 0.1134, 0.6317], ["Na", "1a", 0.7504, 0.4248, 0.4427], ["Na", "1a", 0.9521, 0.5533, 0.7882], ["O", "1a", 0.2966, 0.3394, 0.4118], ["O", "1a", 0.3307, 0.7675, 0.7038], ["O", "1a", 0.4797, 0.2968, 0.853], ["O", "1a", 0.5846, 0.1689, 0.3226], ["O", "1a", 0.644, 0.7371, 0.5948], ["O", "1a", 0.6155, 0.7116, 0.0518], ["O", "1a", 0.7761, 0.256, 0.7239], ["O", "1a", 0.8174, 0.601, 0.1599]], "relaxed_in": "r²SCAN", "before_relaxation": {"source": "a calculated one from the Alexandria database", "space_group": "P1", "cell": {"a": 4.35, "b": 6.77, "c": 8.275, "alpha": 84.6, "beta": 74.91, "gamma": 73.53}, "sites": [["Rb", "1a", 0, 0, 0], ["Rb", "1a", 0.2025, 0.8722, 0.3794], ["Na", "1a", 0.3962, 0.4354, 0.1317], ["Na", "1a", 0.4312, 0.1192, 0.6363], ["Na", "1a", 0.7701, 0.4389, 0.4529], ["Na", "1a", 0.9765, 0.5548, 0.7932], ["O", "1a", 0.3245, 0.3455, 0.4163], ["O", "1a", 0.3274, 0.7886, 0.7018], ["O", "1a", 0.473, 0.2951, 0.8635], ["O", "1a", 0.6073, 0.1806, 0.3286], ["O", "1a", 0.6559, 0.7448, 0.6045], ["O", "1a", 0.6568, 0.6974, 0.0624], ["O", "1a", 0.7766, 0.2709, 0.7353], ["O", "1a", 0.8456, 0.6368, 0.1857]]}}, "notes_on_the_results": {"notes": ["DFT reaches this structure both by itself and after a learned potential has taken the relaxation's first steps. No distortion of lower symmetry was looked for, except any that an order of spins or orbitals brings, so the crystal may be unstable against one.", "Through its 5 to 7 O, each Na shares faces with 0 to 2 Na, edges with 2 to 3 Na, and corners with 3 to 7 Na. That count leaves out Rb.", "The magnetic order is undecided, since the lowest states are too close to rank with confidence.", "The crystal's O₂ or O₃ groups have unpaired electrons, which r²SCAN spreads into a band. The superoxides of K, Rb and Cs are really insulators (Kováčik et al., 2012, arXiv:1206.1423), and this crystal may well be one too."]}, "run_times": {"relaxation_and_ground_state": ["The learned potential PET-MAD, first guess at the structure, which DFT may not use (14 atoms): 15 s on 4 vCPUs (Intel Xeon).", "r²SCAN single point, 2 runs (14 atoms): 18 s (105 k-points, light settings) and 25 s (48 k-points, spin-polarised) on 4 vCPUs (Intel Xeon).", "r²SCAN single point, 46 runs (spin-polarised): from 12 s (28 atoms, 56 k-points, light settings) to 4.5 min (28 atoms, 288 k-points) on 16 vCPUs, summing to 32 min.", "r²SCAN relaxation, 8 runs (spin-polarised): from 20 s (14 atoms, 72 k-points, 7 steps) to 20 min (28 atoms, 288 k-points, 8 steps) on 16 vCPUs, summing to 46 min.", "r²SCAN single point with band energies, 3 runs (14 atoms, 576 k-points, spin-polarised): from 94 s (bands at 38 k-points) to 1.8 min (bands at 589 k-points) on 16 vCPUs (Intel Xeon), summing to 5.0 min.", "Together these used 22 vCPU-hours."]}}